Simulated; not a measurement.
{"formula": "Sr2VS4", "space_group": "Pnn2", "property": "phonon spectrum", "method": {"name": "harmonic phonons by finite displacements in r²SCAN+rVV10", "program": "The DFT code for the forces and phonopy 4.13 for the interpolation, with our own scripts for the force constants and sums", "known_error": "In our tests of r²SCAN on magnetic insulators, mostly with a U, the highest optical frequency at Γ, without any longitudinal shift, was typically 1% from the measured one and at worst 35% (17 crystals), and the entropy, which lacks the spins' part, up to 22% too low (4)."}, "notes": ["The force constants are from frozen waves at 8 distinct wavevectors, on a superlattice that is at least 14 Å across.", "The LO–TO splitting is from Born charges and ε∞ found by perturbation theory with PBEsol+U, on the crystal as relaxed in PBEsol+U, with a U of 2.4 eV on V, so the longitudinal modes and the highest frequency are less sure than the rest.", "The optical frequencies at Γ are without the shift of the longitudinal modes.", "The sums over the modes are given whether or not the crystal survives to each temperature, and leave out anharmonicity, thermal expansion and the spins' part.", "An instability between the calculated wavevectors could be missed, as could a weak one to a uniform strain.", "The Debye temperature is that of a Debye spectrum with the same mean frequency, and can lie far from the usual one, which rests on the sound waves.", "The dispersion's lines are in the reciprocal axes of the conventional cell, and run from Γ up to the wave that doubles the primitive cell. A point with * is interpolated, which is least sure for the lowest branches, and can make a real mode imaginary. At ζ = 0 the longitudinal modes have their shift for that direction.", "Wavevectors q are in the reciprocal axes of the conventional cell.", "The remaining notes are on the crystal's structure and ground state.", "Without a U, the gap in r²SCAN+rVV10 of a compound with moments on an open d shell can be several times too narrow.", "r²SCAN+rVV10 can choose the wrong magnetic order, or give one to a crystal that really has none."], "values": {"has_imaginary_modes": false, "highest_frequency_cm-1": 465, "optical_frequencies_at_gamma_cm-1": [33, 46, 46, 53, 59, 66, 69, 72, 77, 78, 83, 83, 85, 85, 91, 93, 97, 97, 99, 101, 111, 111, 113, 117, 125, 134, 135, 136, 138, 141, 144, 145, 146, 148, 150, 155, 157, 161, 164, 170, 174, 174, 175, 175, 178, 180, 182, 183, 185, 186, 189, 194, 196, 198, 200, 205, 207, 228, 240, 245, 246, 263, 266, 267, 268, 346, 351, 353, 367, 404, 413, 418, 419, 424, 428, 430, 437, 448, 451, 457, 463], "highest_longitudinal_frequency_at_gamma_cm-1": 465, "frequencies_at_zone_boundary_cm-1": {"q = (0, 1/2, 1/2)": [14, 14, 38, 38, 53, 53, 62, 62, 69, 69, 74, 74, 80, 80, 89, 89, 93, 93, 100, 100, 107, 107, 110, 110, 114, 114, 119, 119, 128, 128, 134, 134, 138, 138, 146, 146, 152, 152, 161, 161, 163, 163, 167, 167, 172, 172, 174, 174, 181, 181, 185, 185, 193, 193, 198, 198, 202, 202, 204, 204, 236, 236, 242, 242, 263, 263, 271, 271, 350, 350, 355, 355, 411, 411, 419, 419, 429, 429, 437, 437, 452, 452, 460, 460], "q = (1/2, 1/2, 1/2)": [25, 38, 41, 41, 44, 54, 57, 58, 70, 72, 75, 78, 79, 84, 86, 86, 90, 92, 98, 104, 108, 108, 114, 114, 114, 115, 116, 118, 123, 127, 133, 138, 143, 147, 147, 149, 153, 153, 155, 156, 163, 166, 166, 167, 170, 172, 172, 174, 180, 182, 183, 185, 188, 190, 196, 198, 203, 204, 207, 209, 236, 238, 238, 245, 261, 264, 270, 271, 348, 353, 353, 357, 406, 413, 415, 418, 426, 431, 432, 439, 454, 457, 459, 461], "q = (1/2, 0, 1/2)": [30, 30, 47, 47, 54, 54, 57, 57, 72, 72, 74, 74, 83, 83, 87, 87, 95, 95, 101, 101, 107, 107, 110, 110, 113, 113, 114, 114, 127, 127, 134, 134, 146, 146, 148, 148, 153, 153, 154, 154, 164, 164, 166, 166, 171, 171, 174, 174, 180, 180, 182, 182, 192, 192, 195, 195, 204, 204, 208, 208, 237, 237, 242, 242, 266, 266, 266, 266, 350, 350, 355, 355, 411, 411, 419, 419, 424, 424, 438, 438, 454, 454, 461, 461], "q = (0, 1/2, 0)": [33, 33, 38, 38, 45, 45, 56, 56, 62, 62, 64, 64, 74, 74, 79, 79, 83, 83, 94, 94, 100, 100, 111, 111, 122, 122, 129, 129, 136, 136, 138, 138, 141, 141, 142, 142, 151, 151, 154, 154, 164, 164, 173, 173, 175, 175, 177, 177, 183, 183, 189, 189, 190, 190, 196, 196, 196, 196, 205, 205, 233, 233, 246, 246, 265, 265, 268, 268, 348, 348, 360, 360, 411, 411, 422, 422, 427, 427, 436, 436, 450, 450, 461, 461], "q = (0, 0, 1/2)": [36, 36, 37, 37, 45, 45, 59, 59, 70, 70, 72, 72, 87, 87, 94, 94, 96, 96, 97, 97, 103, 103, 112, 112, 113, 113, 116, 116, 128, 128, 137, 137, 138, 138, 144, 144, 150, 150, 161, 161, 162, 162, 169, 169, 170, 170, 170, 170, 186, 186, 186, 186, 191, 191, 193, 193, 200, 200, 208, 208, 236, 236, 242, 242, 267, 267, 267, 267, 351, 351, 355, 355, 416, 416, 418, 418, 426, 426, 438, 438, 452, 452, 459, 459], "q = (1/2, 0, 0)": [37, 37, 42, 42, 48, 48, 50, 50, 61, 61, 64, 64, 82, 82, 84, 84, 89, 89, 94, 94, 101, 101, 103, 103, 116, 116, 118, 118, 131, 131, 142, 142, 145, 145, 148, 148, 151, 151, 154, 154, 163, 163, 165, 165, 175, 175, 177, 177, 182, 182, 188, 188, 191, 191, 195, 195, 200, 200, 203, 203, 239, 239, 244, 244, 264, 264, 268, 268, 350, 350, 359, 359, 409, 409, 423, 423, 423, 423, 436, 436, 454, 454, 462, 462], "q = (1/2, 1/2, 0)": [37, 37, 38, 38, 44, 44, 52, 52, 62, 62, 69, 69, 74, 74, 79, 79, 90, 90, 90, 90, 104, 104, 108, 108, 121, 121, 122, 122, 137, 137, 139, 139, 144, 144, 145, 145, 149, 149, 151, 151, 164, 164, 165, 165, 177, 177, 177, 177, 186, 186, 186, 186, 195, 195, 195, 195, 200, 200, 200, 200, 238, 238, 243, 243, 265, 265, 267, 267, 354, 354, 355, 355, 416, 416, 418, 418, 424, 424, 435, 435, 455, 455, 460, 460]}, "dispersion_cm-1": {"(ζ, 0, 0)": {"ζ = 0": [0, 0, 0, 33, 46, 47, 53, 59, 66, 72, 76, 77, 78, 83, 83, 85, 85, 91, 94, 97, 97, 99, 101, 111, 111, 113, 117, 125, 134, 135, 136, 138, 141, 144, 146, 147, 150, 155, 156, 157, 161, 164, 170, 174, 175, 175, 176, 179, 180, 182, 183, 185, 189, 189, 194, 197, 198, 200, 205, 207, 228, 240, 245, 257, 263, 267, 267, 268, 346, 351, 353, 367, 404, 413, 418, 419, 428, 430, 435, 437, 448, 457, 463, 465], "ζ = 1/4*": [20, 23, 34, 39, 46, 48, 49, 56, 63, 65, 69, 73, 80, 80, 83, 85, 90, 91, 93, 95, 99, 99, 104, 110, 113, 114, 117, 122, 133, 134, 139, 140, 142, 144, 146, 149, 151, 153, 154, 155, 163, 165, 167, 169, 175, 175, 177, 178, 179, 183, 185, 187, 191, 191, 193, 197, 198, 200, 204, 206, 232, 241, 243, 253, 263, 266, 268, 268, 347, 352, 353, 365, 405, 412, 419, 420, 426, 428, 435, 437, 450, 456, 462, 464], "ζ = 1/2": [37, 37, 42, 42, 48, 48, 50, 50, 61, 61, 64, 64, 82, 82, 84, 84, 89, 89, 94, 94, 101, 101, 103, 103, 116, 116, 118, 118, 131, 131, 142, 142, 145, 145, 148, 148, 151, 151, 154, 154, 163, 163, 165, 165, 175, 175, 177, 177, 182, 182, 188, 188, 191, 191, 195, 195, 200, 200, 203, 203, 239, 239, 244, 244, 264, 264, 268, 268, 350, 350, 359, 359, 409, 409, 423, 423, 423, 423, 436, 436, 454, 454, 462, 462]}, "(0, ζ, 0)": {"ζ = 0": [0, 0, 0, 33, 46, 46, 53, 59, 66, 69, 72, 77, 78, 83, 83, 85, 85, 93, 97, 97, 99, 100, 101, 111, 111, 113, 124, 125, 135, 136, 136, 138, 141, 144, 145, 146, 147, 154, 155, 157, 161, 166, 170, 174, 175, 175, 178, 179, 180, 183, 185, 185, 186, 194, 194, 196, 198, 200, 206, 207, 228, 240, 245, 246, 263, 266, 267, 271, 346, 351, 353, 367, 404, 418, 419, 424, 425, 430, 437, 437, 448, 451, 459, 463], "ζ = 1/4*": [18, 22, 32, 35, 43, 48, 48, 57, 60, 68, 71, 73, 78, 78, 80, 85, 85, 86, 93, 95, 99, 101, 107, 112, 115, 120, 124, 127, 135, 137, 138, 139, 140, 142, 144, 145, 148, 154, 154, 155, 162, 165, 172, 174, 174, 175, 178, 178, 181, 185, 185, 187, 188, 193, 194, 196, 197, 199, 205, 206, 230, 238, 245, 246, 263, 267, 267, 270, 347, 350, 355, 365, 406, 416, 420, 423, 425, 429, 436, 436, 449, 450, 460, 462], "ζ = 1/2": [33, 33, 38, 38, 45, 45, 56, 56, 62, 62, 64, 64, 74, 74, 79, 79, 83, 83, 94, 94, 100, 100, 111, 111, 122, 122, 129, 129, 136, 136, 138, 138, 141, 141, 142, 142, 151, 151, 154, 154, 164, 164, 173, 173, 175, 175, 177, 177, 183, 183, 189, 189, 190, 190, 196, 196, 196, 196, 205, 205, 233, 233, 246, 246, 265, 265, 268, 268, 348, 348, 360, 360, 411, 411, 422, 422, 427, 427, 436, 436, 450, 450, 461, 461]}, "(0, 0, ζ)": {"ζ = 0": [0, 0, 0, 34, 46, 46, 53, 59, 66, 69, 72, 77, 78, 83, 83, 85, 87, 91, 93, 97, 97, 99, 102, 111, 112, 113, 117, 125, 134, 135, 136, 138, 141, 144, 145, 146, 150, 155, 157, 159, 161, 164, 172, 174, 175, 175, 175, 179, 180, 182, 183, 186, 186, 189, 194, 196, 198, 205, 207, 212, 228, 240, 245, 246, 263, 266, 267, 281, 346, 351, 353, 368, 407, 413, 418, 424, 428, 430, 437, 438, 451, 457, 458, 463], "ζ = 1/4*": [23, 25, 32, 43, 45, 51, 54, 58, 67, 68, 70, 76, 82, 83, 86, 88, 90, 91, 93, 98, 99, 104, 105, 111, 112, 114, 115, 121, 130, 135, 138, 139, 140, 142, 145, 146, 149, 150, 158, 159, 160, 164, 168, 171, 171, 175, 175, 176, 183, 183, 187, 187, 187, 191, 191, 197, 199, 203, 206, 211, 230, 240, 242, 244, 262, 266, 268, 276, 348, 351, 352, 363, 411, 414, 418, 424, 426, 427, 438, 438, 451, 456, 458, 461], "ζ = 1/2": [36, 36, 37, 37, 45, 45, 59, 59, 70, 70, 72, 72, 87, 87, 94, 94, 96, 96, 97, 97, 103, 103, 112, 112, 113, 113, 116, 116, 128, 128, 137, 137, 138, 138, 144, 144, 150, 150, 161, 161, 162, 162, 169, 169, 170, 170, 170, 170, 186, 186, 186, 186, 191, 191, 193, 193, 200, 200, 208, 208, 236, 236, 242, 242, 267, 267, 267, 267, 351, 351, 355, 355, 416, 416, 418, 418, 426, 426, 438, 438, 452, 452, 459, 459]}}, "density_of_states": {"bin_width_cm-1": 25, "percent_of_modes": [1, 6, 7, 10, 9, 11, 11, 12, 4, 5, 5, 0, 0, 1, 4, 0, 5, 4, 5]}, "mean_frequency_cm-1": 194, "mean_frequency_by_element_cm-1": {"Sr": 104, "V": 275, "S": 219}, "debye_temperature_of_the_mean_frequency_K": 372, "widest_gap_cm-1": 65, "branch_groups": [{"branches": 60, "range_cm-1": [0, 212], "kinetic_energy_percent": {"S": 52, "Sr": 38, "V": 10}}, {"branches": 8, "range_cm-1": [228, 281], "kinetic_energy_percent": {"S": 86, "Sr": 12}}, {"branches": 4, "range_cm-1": [346, 368], "kinetic_energy_percent": {"S": 98}}, {"branches": 8, "range_cm-1": [404, 439], "kinetic_energy_percent": {"S": 53, "V": 47}}, {"branches": 4, "range_cm-1": [448, 465], "kinetic_energy_percent": {"S": 51, "V": 49}}], "zero_point_energy_meV_per_atom": 36.1, "vibrational_free_energy_meV_per_atom": {"50 K": 35, "100 K": 31, "200 K": 12, "298 K": -18, "600 K": -150, "1000 K": -383}, "vibrational_entropy_J_per_K_mol_atoms": {"50 K": 4.3, "100 K": 12.0, "200 K": 24.4, "298 K": 33.1, "600 K": 49.6, "1000 K": 62.2}, "isochoric_heat_capacity_J_per_K_mol_atoms": {"50 K": 7.4, "100 K": 14.7, "200 K": 20.7, "298 K": 22.7, "600 K": 24.3, "1000 K": 24.7}, "isochoric_specific_heat_at_298_K_J_per_g_K": 0.449, "mean_on_site_force_constant_N_per_m": {"Sr": 72, "V": 302, "S": 113}, "rms_displacement_along_one_axis_at_298_K_Å": {"Sr": 0.141, "V": 0.102, "S": 0.123}, "rms_displacement_along_one_axis_at_0_K_Å": {"Sr": 0.05, "V": 0.045, "S": 0.057}, "rms_displacement_by_axis_at_298_K_Å": {"Sr": {"a": 0.141, "b": 0.132, "c": 0.148}, "V": {"a": 0.102, "b": 0.105, "c": 0.1}, "S": {"a": 0.123, "b": 0.125, "c": 0.121}}}, "structure": {"cell": {"a": 9.695, "b": 10.181, "c": 7.206}, "sites": [["Sr", "2a", 0, 0, 0], ["Sr", "2b", 0, 0.5, 0.449], ["Sr", "4c", 0.2456, 0.1903, 0.527], ["V", "4c", 0.2447, 0.7751, 0.5187], ["S", "4c", 0.0605, 0.784, 0.3365], ["S", "4c", 0.0666, 0.2761, 0.8515], ["S", "4c", 0.2388, 0.5817, 0.6611], ["S", "4c", 0.2403, 0.9313, 0.7353]], "relaxed_in": "r²SCAN+rVV10", "starting_structure": "a calculated one from the Open Quantum Materials Database"}, "ground_state": {"method": "r²SCAN+rVV10", "program": "dft", "energy_above_hull_meV_per_atom": 92, "magnetic_order": "ferromagnetic", "kind_of_order_is_decided_in_this_method": false}, "notes_on_the_results": {"notes": ["The zone's boundary is listed only where a wave doubles the cell. The softest mode there has 76% of its kinetic energy on Sr and 22% on S. Sr moves furthest.", "The forces are those of its calculated ferromagnetic order at 0 K.", "The remaining notes are on the crystal's structure and ground state.", "The crystal's relaxation began in space group Ama2 with 14 atoms in the primitive cell, and didn't keep that symmetry."]}, "run_times": {"this_property": ["r²SCAN+rVV10 single point, 194 runs (spin-polarised): from 73 s (28 atoms, 96 k-points) to 8.0 min (56 atoms, 48 k-points) on 16 vCPUs, summing to 14 h.", "PBEsol+U single point, 4 runs (spin-polarised): from 19 s (56 atoms, 2×2×2 k-mesh) to 86 s (56 atoms, 32 k-points) on 16 vCPUs (Intel Xeon), summing to 3.0 min.", "PBEsol+U search for the lowest filling of the orbitals (56 atoms, 2 k-points, spin-polarised, light settings): 5.6 min on 16 vCPUs (Intel Xeon).", "PBEsol+U relaxation (56 atoms, 16 k-points, spin-polarised, 6 steps): 2.6 min on 16 vCPUs (Intel Xeon).", "PBEsol+U single point with band energies, 3 runs (28 atoms, 60 k-points, spin-polarised): from 56 s (bands at 15 k-points) to 79 s (bands at 42 k-points) on 16 vCPUs (Intel Xeon), summing to 3.2 min.", "PBEsol+U DFPT permittivity and Born charges with their ground state (28 atoms, 60 k-points, further k-points of its own for the field's response, spin-polarised): 5.5 min on 16 vCPUs (Intel Xeon).", "phonopy, phonon spectrum and thermal properties from given force constants (28 atoms): 4 s on 4 vCPUs (AMD EPYC).", "phonopy, phonon density of states from given force constants (28 atoms): 2 s on 4 vCPUs (AMD EPYC).", "phonopy, phonon dispersion from given force constants (28 atoms): 2 s on 4 vCPUs (AMD EPYC).", "Together these used 234 vCPU-hours."]}}